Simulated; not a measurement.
{"formula": "La2GaSi2", "space_group": "C2/m", "property": "electric field gradients and quadrupole couplings", "method": {"name": "r²SCAN", "program": "dft", "known_error": "In our tests on 74 crystals, 83 quadrupole couplings of various elements lay typically 10% from the measured ones, and within 25% four times in five, though small ones can be far off."}, "notes": ["The gradients are for atoms at rest. Vzz is the tensor's principal value of largest size. A coupling is the size of eQVzz/h, for the isotope's tabulated quadrupole moment Q (Stone, IAEA, INDC(NDS)-0833, 2021). A site's number counts its element's sites in the structure's order."], "caution": "Some of these results are doubtful; see the notes after them.", "structure": {"cell": {"a": 11.329, "b": 4.227, "c": 10.85, "beta": 110.57}, "sites": [["La", "4i", 0.0886, 0, 0.4099], ["La", "4i", 0.2996, 0, 0.857], ["Ga", "4i", 0.4407, 0, 0.1923], ["Si", "4i", 0.0451, 0, 0.9183], ["Si", "4i", 0.3438, 0, 0.3582]], "relaxed_in": "r²SCAN", "starting_structure": "a calculated one from the Alexandria database"}, "values": {"sites": {"La1": {"Vzz_1e21_V_per_m2": 13.4, "asymmetry": 0.22, "isotope": "139La", "quadrupole_coupling_size_MHz": 66.8, "highest_NQR_line_MHz": 14.2}, "La2": {"Vzz_1e21_V_per_m2": 3.03, "asymmetry": 0.29, "isotope": "139La", "quadrupole_coupling_size_MHz": 15.1, "highest_NQR_line_MHz": 3.21}, "Ga": {"Vzz_1e21_V_per_m2": -3.68, "asymmetry": 0.67, "Vzz_axis": "at 55° to its shortest bond (to Si)", "isotope": "69Ga", "quadrupole_coupling_size_MHz": 15.2, "highest_NQR_line_MHz": 8.16}, "Si1": {"Vzz_1e21_V_per_m2": -1.92, "asymmetry": 0.05}, "Si2": {"Vzz_1e21_V_per_m2": 1.73, "asymmetry": 0.95}}}, "ground_state": {"method": "r²SCAN", "program": "dft", "energy_above_hull_meV_per_atom": 36, "magnetic_order": "none"}, "notes_on_the_results": {"notes": ["By Löwdin's projections, Ga's p orbital along the axis of Vzz holds 0.88 electrons, and the two across it 0.74 each on average. These counts move charge from anions to cations, so they compare only between sites with like neighbours, and to about 0.03 electron. In our tests an imbalance of under 0.2 electron followed the gradient poorly.", "At La1, La2, Si1 and Si2, a coarser mesh of k-points may change the gradient by up to a quarter, or by 0.04 × 10²¹ V/m² where it is small.", "Where the asymmetry is near 1, Vzz's sign and axis say little.", "The remaining notes are on the crystal's structure and ground state.", "The crystal's relaxation moved far from the starting structure."]}, "run_times": {"this_property": ["r²SCAN single point with electric field gradients, 2 runs (10 atoms): 17 s (864 k-points) and 36 s (1,680 k-points) on 16 vCPUs (Intel Xeon).", "r²SCAN single point (10 atoms, 400 k-points): 15 s on 16 vCPUs (Intel Xeon).", "Together these used 18 vCPU-minutes."]}}